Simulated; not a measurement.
{"formula": "(H3O)Cr(H5O2)F5·2H2O", "space_group": "Pc", "property": "band gap", "method": {"name": "HSE06, without phonons or spin–orbit coupling", "program": "dft", "known_error": "In our tests on 44 magnetic insulators of 3d metals, HSE06 missed the measured gap, mostly an edge of absorption, by 0.7 eV on average, and was usually too wide."}, "notes": ["Whether the gap is direct is judged in the zone of the magnetic cell, which is twice as large as the crystal's primitive cell and folds its bands.", "Excitations within a partly filled d shell can absorb light far below this gap.", "The remaining notes are on the crystal's structure and ground state.", "r²SCAN+U+rVV10 can choose the wrong magnetic order, or give one to a crystal that really has none."], "values": {"band_gap_eV": 5.5, "gap_type": "direct", "least_direct_gap_eV": 5.5, "sizes_of_the_largest_moments_within_atomic_spheres_μB": {"Cr": 2.41}}, "structure": {"cell": {"a": 7.837, "b": 3.825, "c": 13.492, "beta": 108.3}, "sites": [["Cr", "2a", 0.0009, 0.0137, -0.0016], ["O", "2a", 0.1484, 0.3925, 0.7822], ["O", "2a", 0.4653, 0.3208, 0.1676], ["O", "2a", 0.4989, 0.3609, 0.5044], ["O", "2a", 0.5267, 0.3127, 0.8243], ["O", "2a", 0.846, 0.3941, 0.2139], ["H", "2a", 0.1686, 0.232, 0.7295], ["H", "2a", 0.1679, 0.2534, 0.847], ["H", "2a", 0.3437, 0.2112, 0.1516], ["H", "2a", 0.3943, 0.205, 0.4803], ["H", "2a", 0.4776, 0.4517, 0.1048], ["H", "2a", 0.4934, 0.4822, 0.2371], ["H", "2a", 0.5157, 0.4311, 0.8866], ["H", "2a", 0.6069, 0.2132, 0.523], ["H", "2a", 0.6476, 0.2095, 0.8432], ["H", "2a", 0.8302, 0.2512, 0.1502], ["H", "2a", 0.8314, 0.2331, 0.2684], ["H", "2a", 0.9967, 0.4964, 0.7478], ["F", "2a", 0.0023, 0.4855, 0.4994], ["F", "2a", 0.1676, 0.02, 0.1365], ["F", "2a", 0.2018, 0.0228, 0.9474], ["F", "2a", 0.8017, 0.0168, 0.0508], ["F", "2a", 0.8387, 0.0181, 0.8608]], "relaxed_in": "r²SCAN+U+rVV10 (U = 1 eV on Cr)", "starting_structure": "a guess, made by putting other elements into another crystal's structure, and relaxing or resizing it with learned potentials"}, "ground_state": {"method": "r²SCAN+U+rVV10", "program": "dft", "energy_above_hull_meV_per_atom": 3, "band_gap_eV": 3.69, "magnetic_order": "antiferromagnetic"}, "run_times": {"this_property": ["HSE06 single point with band energies (92 atoms, 12 k-points, bands at 6 k-points, spin-polarised): 2.2 min on 32 vCPUs (Intel Xeon)."]}}